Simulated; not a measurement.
{"formula": "Co7Ni9", "space_group": "Pm-3m", "property": "orbital make-up of the electronic states", "method": {"name": "r²SCAN, with Löwdin's projections of the states", "program": "our DFT code", "known_error": "In our tests on 61 crystals, our DFT code and VASP agreed within 0.05 eV on a centre and 1 point on a share nine times in ten, but another choice of orbitals often changes a share by 10 to 60% of itself, and typically moves a centre by 0.1 eV, or by 0.3 for an early metal's d and 0.7 for a metal's p."}, "notes": ["Our DFT code projects the states on free atoms' orbitals, made orthogonal by Löwdin's method, and our own script averages over energy, so counts and shares are approximate.", "A shell's centre is the mean energy of the middle 80% of its filled states, over all its element's atoms, and its marks are the means around their 10% and 90% points. Its count includes its share of the bonds, so a formally empty shell has one too.", "Energies are from the Fermi level, and states are counted down to −12 eV. A shell may have gaps between its marks, so its centre is a mean and needn't be a level. Weight in a distant band can pull a mark far out, and the centre too.", "Densities of states are of both spins, and are converged to about 5%, except beside narrow peaks and in dips. Those at the Fermi level are averaged over about 0.1 eV, so beside a steep edge they take in its tail.", "The rest of the states lies in shells that aren't named, such as most elements' outer s, or in no orbital, as between the atoms. Most metals' empty p shells aren't projected on, so their neighbours' counts and shares take in part of that weight.", "The remaining notes are on the crystal's structure and ground state.", "r²SCAN puts the magnetic metals Cr, Fe and Co too low in energy beside many of their compounds, so one that has been made can seem unstable, most of all where that element is among its competing phases.", "r²SCAN can give a metal moments that are too large, or that the real one lacks, and can choose the wrong order."], "structure": {"cell": {"a": 5.596}, "sites": [["Co", "1a", 0, 0, 0], ["Co", "3c", 0, 0.5, 0.5], ["Co", "3d", 0.5, 0, 0], ["Ni", "1b", 0.5, 0.5, 0.5], ["Ni", "8g", 0.2489, 0.2489, 0.2489]], "relaxed_in": "r²SCAN", "starting_structure": "a guess, made by putting other elements into another crystal's structure, and relaxing or resizing it with learned potentials"}, "values": {"filled_shells": {"Co 3d": {"electrons_per_atom": 7.7, "centre_eV": -3.12, "lower_mark_eV": -5.1, "upper_mark_eV": -0.9}, "Ni 3d": {"electrons_per_atom": 8.8, "centre_eV": -2.44, "lower_mark_eV": -4.4, "upper_mark_eV": -0.7}}, "states_at_the_fermi_level_per_eV_per_atom": 1.02, "mean_states_per_eV_per_atom_in_ranges_from_the_fermi_level": {"−1.5 to 0 eV": 1.21, "−0.3 to 0 eV": 0.93, "0 to 0.3 eV": 1.24, "0 to 1.5 eV": 0.95}, "shares_at_the_fermi_level_percent": {"Ni 3d": 47, "Co 3d": 41, "the rest": 12}, "states_at_the_fermi_level_per_eV_per_atom_of_its_element": {"Co 3d": 0.96, "Ni 3d": 0.85}}, "ground_state": {"method": "r²SCAN", "program": "our DFT code", "energy_above_hull_meV_per_atom": 141, "magnetic_order": "ferromagnetic"}, "notes_on_the_results": {"notes": ["Within 1.5 eV of the Fermi level the density of states, per eV and atom and averaged over about 0.1 eV, is highest (1.78) at the lower end of that range. Within 1.5 eV of the Fermi level it is lowest (0.36) at the upper end of that range."]}, "run_times": {"this_property": ["Our DFT code, r²SCAN single point with density of states (16 atoms, 500 k-points, 17×17×17 k-mesh for the density of states, spin-polarised): 3.5 min on 16 vCPUs (Intel Xeon)."]}}